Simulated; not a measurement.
{"formula": "K2USbO6", "space_group": "Fm-3m", "property": "magnetic ground state among collinear orders", "method": {"name": "r²SCAN+U (U = 1 eV on uranium)", "program": "dft", "known_error": "On oxides and halides of Ce and uranium we have tested it on only two measured magnets, which are too few to give its error."}, "notes": ["The moments are spins alone, and a site's is that within a sphere whose radius is about 0.4 of its atom's shortest bond.", "The values with spin–orbit coupling rest on a further run, with no atom moved and the spins started along c. All the others leave it out. A small change in an actinide's spin doesn't show that the coupling matters little.", "The moments on uranium are the spins alone, without the orbital moment, which opposes the spin and is usually as large or larger. The real moments on uranium, and their order, may be quite different, or they may vanish.", "In our tests on UO₂, CeO₂ and CeF₃, the gap in r²SCAN+U was about 1 to 3 eV too narrow (against the measured gaps in Chen and Kaltsoyannis, J. Phys. Chem. C 126, 11426, 2022; Lukens et al., Chemical Science, 2023; and Itoh et al., Journal of Luminescence, 2009).", "With spin–orbit coupling a gap in r²SCAN+U is usually too narrow, so it needn't be nearer the real one than the gap without."], "caution": "Some of these results are doubtful; see the notes after them.", "structure": {"cell": {"a": 8.28}, "sites": [["K", "8c", 0.25, 0.25, 0.25], ["U", "4a", 0, 0, 0], ["Sb", "4b", 0.5, 0.5, 0.5], ["O", "24e", 0.2592, 0, 0]], "relaxed_in": "r²SCAN+U (U = 1 eV on uranium)", "starting_structure": "a calculated one from the Alexandria database"}, "values": {"magnetic_order": "antiferromagnetic", "kind_of_order_is_decided_in_this_method": true, "net_moment_μB_per_formula_unit": 0.0, "site_moments_μB": {"U": [0.89, -0.89]}, "with_spin_orbit": {"sizes_of_spin_moments_μB": {"U": 0.83}}, "without_it_on_the_same_k_points": {"sizes_of_spin_moments_μB": {"U": 0.89}}, "list_of_orders": [{"order": "the ground state's order (spins opposed in 2/3 of the U–U pairs at 5.85 Å)", "energy_meV_per_magnetic_atom": -1.9}, {"order": "spins opposed in half of the U–U pairs at 5.85 Å", "energy_meV_per_magnetic_atom": -1.3}, {"order": "parallel spins", "energy_meV_per_magnetic_atom": 0}, {"order": "no moments", "energy_meV_per_magnetic_atom": 893}]}, "ground_state": {"method": "r²SCAN+U", "program": "dft", "energy_above_hull_meV_per_atom": 0}, "notes_on_the_results": {"notes": ["By their coarse meshes of k-points, the list's energies can be several meV off.", "Spins are opposed in 2/3 of the U–U pairs at 5.85 Å and in none at 8.28 Å. The spins form alternating (100) layers, 4.1 Å apart.", "This is the lowest state found from four collinear starts. The list's distances and energies, per U, are from rougher runs with fewer k-points, on the structure relaxed from parallel spins. With the full k-points, and relaxed only where that promised a gain, this state lies 1.8 meV per U below parallel spins. Relaxing this order promised next to no gain, so its structure is the one to which the parallel start relaxed. In the list, the state at +893 is a metal.", "The electrons with a U may settle in several states, and this is the lowest that a search found in this cell."]}}